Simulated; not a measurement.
{"formula": "Ag3PSe4", "space_group": "Pmn2_1", "property": "self-trapping of a carrier as a small polaron", "of": {"carrier": "electron"}, "method": {"name": "r²SCAN supercell at one k-point, searched from several distortions in PBEsol, with the carrier's self-interaction avoided by taking its energy from an orbital of the distorted, neutral cell and its forces from a run with a twentieth of it, and corrected for the cell's size", "program": "VASP 6.6.1, with our DFT code for the permittivities, and pydefect 0.10.1 for the correction", "known_error": "In 34 cases in oxides and halides, of which only three were free holes, it agreed with measurement on whether a carrier traps itself."}, "notes": ["A starting distortion around a single atom was calculated for Ag and P, and for no other element.", "Only a few of the crystal's bonds and sites were distorted, so a trap elsewhere isn't ruled out.", "The remaining notes are on the crystal's structure and ground state.", "r²SCAN puts Cu's and Ag's filled d levels too high, so such a compound's gap is typically 0.6 to 1.1 eV too narrow, and can close."], "caution": "The crystal's structure or ground state is in some doubt; see the notes after the results.", "structure": {"cell": {"a": 7.959, "b": 7.343, "c": 6.674}, "sites": [["Ag", "2a", 0, 0.1622, 0], ["Ag", "4b", 0.2045, 0.2793, 0.3778], ["P", "2a", 0, 0.7984, 0.4077], ["Se", "2a", 0, 0.0645, 0.5694], ["Se", "2a", 0, 0.8105, 0.0744], ["Se", "4b", 0.2252, 0.6372, 0.5032]], "relaxed_in": "r²SCAN", "starting_structure": "a calculated one from the Materials Project"}, "values": {"trapping_energy_eV": 0.0}, "ground_state": {"method": "r²SCAN", "program": "our DFT code", "energy_above_hull_meV_per_atom": 2, "magnetic_order": "none"}, "notes_on_the_results": {"notes": ["The supercell has 48 atoms, and its images lie 9.9 Å apart. In that cell, at one mean-value k-point, away from Γ, VASP relaxed four starting distortions with PBEsol, in which none bound the electron, and then the likeliest of them with r²SCAN. In r²SCAN, at that k-point, the undistorted cell's lowest empty orbital is 57% on Se, 22% on P and 21% on Ag, counting only what lies within spheres about the atoms, which would miss much of it if it is s-like.", "No self-trapped electron was found. Held on and around one Se (one with 3 Ag and 1 P neighbours), it costs 0.38 eV more than a free electron at the conduction-band bottom, and is on the verge of spreading out. So the trapping energy is given as 0. A large polaron, wider than the cell, isn't ruled out.", "The remaining notes are on the crystal's structure and ground state.", "The crystal's relaxation moved far from the starting structure."]}, "run_times": {"this_property": ["Our DFT code, r²SCAN single point (16 atoms, 36 k-points): 24 s on 4 vCPUs (AMD EPYC).", "Our DFT code, r²SCAN DFPT Γ-point phonons, permittivity and Born charges with their ground state (16 atoms, 72 k-points, 252-point k-mesh for the density and further k-points of its own for the field's response): 6.7 min on 16 vCPUs (Intel Xeon).", "pydefect, finite-size charge corrections, 2 runs: 2 to 3 s each on 4 vCPUs (AMD EPYC)."]}}